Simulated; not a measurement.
{"formula": "CaAg2TiF8", "space_group": "P2/m", "property": "Bader charges", "method": {"name": "r²SCAN, with Bader's analysis of the density", "program": "our DFT code", "known_error": "In our tests on over 100 crystals, our DFT code's and VASP's mean charges of an element differed by 0.01 e in the median, and by about 0.3 e at most, in perchlorates, where our DFT code's match a calculation with all the electrons."}, "notes": ["Sites are numbered by element in the order of the structure's list, and are given only where an element's atoms differ by 0.05 e or more.", "A Bader charge is not an oxidation state: in a salt it's usually smaller, and in an alloy it also counts how the atoms share the space.", "Our own script averages the atoms' charges, and gives any maximum of the density on a bond between two like atoms of a non-metal or metalloid to those atoms.", "The remaining notes are on the crystal's structure and ground state.", "r²SCAN puts Cu's and Ag's filled d levels too high, so such a compound's gap is typically 1 to 2 eV too narrow, and can close."], "structure": {"cell": {"a": 4.711, "b": 6.807, "c": 5.661, "beta": 92.89}, "sites": [["Ag", "2i", 0, 0.259, 0], ["Ca", "1g", 0.5, 0, 0.5], ["Ti", "1h", 0.5, 0.5, 0.5], ["F", "2m", 0.1314, 0, 0.2539], ["F", "2n", 0.1768, 0.5, 0.2986], ["F", "4o", 0.3574, 0.2944, 0.6848]], "relaxed_in": "r²SCAN", "starting_structure": "a calculated one from the Alexandria database"}, "values": {"mean_charges_e": {"Ag": 0.82, "Ca": 1.7, "Ti": 2.53, "F": -0.73}, "charges_of_unlike_sites_e": {"F1": -0.79, "F2": -0.69, "F3": -0.73}, "mean_basin_volumes_Å3": {"Ag": 20.3, "Ca": 12.6, "Ti": 6.5, "F": 14.9}}, "ground_state": {"method": "r²SCAN", "program": "our DFT code", "energy_above_hull_meV_per_atom": 81, "magnetic_order": "none"}, "run_times": {"this_property": ["Our DFT code, r²SCAN single point with Bader charges (12 atoms, 224 k-points): 27 s on 4 vCPUs (AMD EPYC)."]}}